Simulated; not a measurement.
{"formula": "Pd2SnBi", "space_group": "Pmmn", "property": "relaxed structure and formation energy", "method": {"name": "r²SCAN", "program": "dft", "known_error": "On compounds other than oxides and halides in our tests, it missed measured formation enthalpies by 0.06 eV per atom and volumes by 1.6% on average. Its competing phases and elements may have used any of our builds. Put on one zero, their energies agreed within 0.13 meV per atom in nine of ten, but about one magnetic run in fifty ended in another state."}, "notes": ["A learned potential took the relaxation's first steps, and DFT finished it. No distortion of lower symmetry was looked for, except any that an order of spins or orbitals brings, so the crystal may be unstable against one.", "The values with spin–orbit coupling rest on a further run, with no atom moved. All the others leave it out. In our tests on four compounds of Pb, formation energies lay 0.12 eV per atom below measured enthalpies on average without the coupling, and 0.03 below with it.", "The hull is built from a list of measured and predicted phases of these elements, in the same method. Most of those were relaxed by a learned potential and then loosely by DFT, which in a few left the potential's cell as it was.", "In our tests the cohesive energies of 22 transition metals missed by 0.4 eV per atom on average, and a compound carries its elements' errors in proportion.", "Without spin–orbit coupling, which lowers free atoms of Tl, Pb, Bi and Po, the cohesive energy is too high.", "The states at the Fermi level are averaged over about 0.1 eV.", "The formation energy is relative to fcc Pd (ferromagnetic in r²SCAN, unlike the real metal; the moments lower that metal by about 10 meV per Pd atom), grey Sn and rhombohedral Bi.", "r²SCAN puts grey tin, the reference for Sn, about 0.1 eV per atom too far below white tin, the metal (against the real difference in Mehl et al., arXiv:2010.07168). So a metal's formation energy can be about 0.1 eV too high for each Sn atom, as our fit to measured intermetallics also finds, with a wide scatter. That changes its energy above the hull only where elemental Sn is a competing phase."], "structure": {"origin_choice": 2, "cell": {"a": 4.168, "b": 5.649, "c": 7.249}, "sites": [["Pd", "4e", 0.25, 0.5029, 0.2348], ["Sn", "2a", 0.25, 0.25, 0.9175], ["Bi", "2b", 0.25, 0.75, 0.5841]], "relaxed_in": "r²SCAN", "before_relaxation": {"source": "a calculated one from the Alexandria database", "space_group": "Pmmn", "origin_choice": 2, "cell": {"a": 4.275, "b": 5.692, "c": 7.208}, "sites": [["Pd", "4e", 0.25, 0.5023, 0.233], ["Sn", "2a", 0.25, 0.25, 0.9099], ["Bi", "2b", 0.25, 0.75, 0.5871]]}}, "values": {"formation_energy_eV_per_atom": -0.392, "energy_above_hull_meV_per_atom": 13, "cohesive_energy_eV_per_atom": 3.83, "band_gap_eV": 0.0, "states_at_fermi_level_per_eV_per_atom": 0.47, "unenhanced_sommerfeld_coefficient_mJ_per_K2_per_mol_of_atoms": 1.12, "density_g_per_cm3": 10.52, "volume_Å3_per_atom": 21.33, "magnetic_order": "none", "formation_energy_with_spin_orbit_eV_per_atom": -0.362, "band_gap_with_spin_orbit_eV": 0.0, "states_at_fermi_level_with_spin_orbit_per_eV_per_atom": 0.5, "dimensions_of_bonding": 3, "is_polar": false, "nearest_neighbours_Å": {"Pd–Sn": 2.71, "Pd–Bi": 2.85}, "neighbours": {"Pd": "3 Sn (1 at 2.71 and 2 at 2.74 Å), 2 Pd at 2.79 and 2.86 Å and 3 Bi (2 at 2.85 and 1 at 2.89 Å)", "Sn": "6 Pd (2 at 2.71 and 4 at 2.74 Å) [distorted trigonal prism]", "Bi": "6 Pd (4 at 2.85 and 2 at 2.89 Å)"}, "shortest_distances_of_other_pairs_Å": {"Sn–Sn": 3.71, "Bi–Bi": 3.72, "Sn–Bi": 3.72}, "lowest_mixture_of_other_formulas": [{"formula": "Pd5Sn3", "space_group": "C2/c", "share_of_atoms": 0.5, "formation_energy_eV_per_atom": -0.523, "structure_is_by_analogy": true}, {"formula": "PdBi2", "space_group": "Fm-3m", "share_of_atoms": 0.375, "formation_energy_eV_per_atom": -0.214, "structure_is_from": "Alexandria"}, {"formula": "PdSn", "space_group": "Pnma", "share_of_atoms": 0.125, "formation_energy_eV_per_atom": -0.503, "structure_is_from": "the Materials Project"}], "energy_above_that_mixture_meV_per_atom": 13}, "notes_on_the_results": {"notes": ["The PdBi₂ in the mixture lies 18 meV per atom below a measured form, which is in space group C2/m (COD 9012855).", "Learned potentials relaxed some other structures of this formula and put them higher, and DFT didn't calculate them. The nearest are in space groups Cm and Cmc2_1, and are estimated to lie about 65 and 65 meV per atom higher.", "The relaxed crystal is itself among the listed phases, one from Alexandria.", "No lower state came from starting with parallel spins."]}, "run_times": {"relaxation_and_ground_state": ["The learned potential PET-MAD, first guess at the structure, which DFT may not use (8 atoms): 16 s on 4 vCPUs (AMD EPYC).", "r²SCAN single point, 5 runs (8 atoms): from 9 s (200 k-points, light settings) to 22 s (540 k-points) on 4 vCPUs (AMD EPYC), summing to 74 s.", "r²SCAN relaxation (8 atoms, 224 k-points, 5 steps): 10 s on 16 vCPUs (AMD EPYC).", "r²SCAN single point with band energies (8 atoms, 280 k-points, bands at 246 k-points): 12 s on 16 vCPUs (AMD EPYC).", "r²SCAN single point with density of states (8 atoms, 120 k-points, 960-point k-mesh for the density of states): 23 s on 4 vCPUs (AMD EPYC).", "r²SCAN+SOC single point with density of states (8 atoms, 120 k-points, 960-point k-mesh for the density of states): 25 s on 16 vCPUs (AMD EPYC).", "Together these used 20 vCPU-minutes."]}}